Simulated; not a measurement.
{"formula": "Sr2Pd3Ga5", "space_group": "Ibam", "property": "plasma frequency and Fermi velocity", "method": {"name": "r²SCAN", "program": "The DFT code and BoltzTraP2 26.3.1", "known_error": "In our tests on 28 metals, its plasma frequencies missed the measured ones by 13% in the median and were mostly too high, most of all in the magnets Fe and FeSn, at 1.7 and 2.6 times the measured."}, "notes": ["BoltzTraP2 interpolated the bands from 6141 irreducible k-points. The sums over the Fermi surface are at 300 K, without spin–orbit coupling. The plasma frequency is Drude's, unscreened. All electrons are taken to have one mean free path λ, which isn't calculated. Correlations that make electrons heavier are left out."], "structure": {"cell": {"a": 10.4, "b": 12.789, "c": 5.985}, "sites": [["Sr", "8j", 0.2303, 0.3663, 0], ["Pd", "4a", 0, 0, 0.25], ["Pd", "8j", 0.0994, 0.6392, 0], ["Ga", "4b", 0.5, 0, 0.25], ["Ga", "8g", 0, 0.2162, 0.25], ["Ga", "8j", 0.1558, 0.103, 0]], "relaxed_in": "r²SCAN", "starting_structure": "a calculated one from the Alexandria database"}, "values": {"plasma_frequency_eV": 3.35, "rms_fermi_velocity_1e5_m_per_s": 4.77, "resistivity_times_mean_free_path_1e-16_ohm_m2": 22.4, "lowest_plasma_frequency_eV": 2.77, "highest_plasma_frequency_eV": 3.99, "resistivity_times_mean_free_path_along_best_axis_1e-16_ohm_m2": 16.3, "resistivity_times_mean_free_path_along_worst_axis_1e-16_ohm_m2": 33.9}, "ground_state": {"method": "r²SCAN", "program": "dft", "energy_above_hull_meV_per_atom": 11, "magnetic_order": "none"}, "notes_on_the_results": {"notes": ["The plasma frequency is 3.99 eV along c, 3.19 along b and 2.77 along a, with a root mean square of 3.35. On their own k-mesh, these sums have 0.38 states per eV and atom at the Fermi level.", "The resistivity times λ is 16.3 × 10⁻¹⁶ Ω m² along c, 23.3 along b and 33.9 along a, with a harmonic mean of 22.4."]}, "run_times": {"this_property": ["r²SCAN single point with band energies, 19 runs (20 atoms, 135 k-points): from 17 s (bands at 38 k-points) to 6.2 min (bands at 877 k-points) on 16 vCPUs, summing to 32 min.", "BoltzTraP2, band interpolation and Boltzmann transport, 5 runs (20 atoms, 9 bands): from 4 s (38 irreducible k-points) to 21 s (1,976 irreducible k-points) on 4 vCPUs (Intel Xeon), summing to 38 s.", "BoltzTraP2, band interpolation and Boltzmann transport (20 atoms, 9 bands, 6,141 irreducible k-points): 2.2 min on 32 vCPUs (AMD EPYC).", "Together these used 9.7 vCPU-hours."]}}